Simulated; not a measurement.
{"fragment": "Rh(C2H4)2Cp", "formula": "RhC9H13", "abbreviations": {"Cp": "cyclopentadienyl, C5H5"}, "face": "MnP-type RhSi(011)", "about": "Part of a network of reactions for the thermal atomic layer deposition of RhSi on itself. The slab was cut from the crystal at rev-vdW-DF2's lattice (a = 5.570, b = 3.107, c = 6.393 Å), and is 7.0 Å thick, with its lowest 50% of atoms held and Si outermost. In rev-vdW-DF2 it had the lowest surface energy of 38 endings of 9 low-index faces that aren't polar, each in its smallest cell, at chemical potentials midway between those of the film's equilibria with its two neighbouring solids. In rev-vdW-DF2's tests of this slab with Cl, CO and an adatom, a finer k-mesh than the energies' moved an energy of adsorption by up to 0.02 eV (1.2%), and more held layers by 0.05 eV (3.8%), where the percentages are of those energies' mean size. The film is taken to be this form of the crystal, though it may grow in another, or be amorphous.", "method": "Plane-wave PAW DFT. rev-vdW-DF2 made the structures and vibrations, from starts that learned potentials proposed, and r²SCAN+rVV10, optB88-vdW and RPBE are single points on those structures. optB88-vdW is close kin to rev-vdW-DF2, so their agreement shows little, and RPBE has no dispersion, so it binds large fragments too weakly. A star marks what is adsorbed. Each fragment is alone in its cell on a clean face, where a film that grows is crowded and rough. Energies are electronic, with no zero-point energy unless they say so. The slab is Rh48Si48, with its lowest 48 atoms held, in a cell of 1.58 nm² by 27.5 Å, with a dipole correction. Its k-mesh is 2×2 shifted for structures and 2×2 shifted for energies, which are extrapolated from a Gaussian smearing of 0.2 eV. Each energy had a search for lower electronic states. rev-vdW-DF2's also tested for a magnet, and the other methods have spin only where it found one. Free molecules and solids were relaxed in rev-vdW-DF2 too, in cells and meshes of their own, and each method has one cutoff for them and the slab. Atoms count as bonded within 1.22 times the sum of their covalent radii plus 0.1 Å, and hollows of different stacking aren't told apart. Wavenumbers are with the slab held still, so by the reduced mass the stretch of a bond to one of its atoms is too low, by up to about half where that atom is much the lighter.", "search": "The learned potential PET-MAD relaxed 112 starts, which were made by bringing the free molecule down onto the face, and as that could put its centre on the slab, 72 more that were docked. It then tried 96 changes to the lowest. Another learned potential relaxed 144 more starts. DFT relaxed 4 of the proposed structures. Its metal stayed off the slab. ", "known_errors": ["Against 9 binding energies of H, O and small molecules on Ru, Rh and Ir, derived from measurements, the mean absolute error was 0.33 eV (29% of the mean size) in rev-vdW-DF2, 0.49 (43%) in r²SCAN+rVV10, 0.33 (29%) in optB88-vdW and 0.29 (25%) in RPBE. In rev-vdW-DF2, all of them were too strong. RPBE's error is mostly that of NH₃ and two alkanes, which it binds too weakly or not at all. In rev-vdW-DF2, 7 differences between them of over 0.2 eV (0.61 on average) were 25% off, and 100% had the right sign. So rev-vdW-DF2 missed our pass mark (0.2 eV and 25%, with differences under 50% off and 85% right in sign). Trends between faces are barely tested. No measured case had a halogen, a precursor or a large ligand, or was on Mo or a compound.", "In all 26 whole reactions that were checked against tabulated enthalpies (of metal halides, carbonyls and RuO₄), all four methods put the way from the gaseous precursor to the film too far uphill, by a mean 1.6 to 1.9 eV a molecule (47% to 57% of the mean size). Their spread doesn't show this error, and how it's shared among the steps is unknown.", "A random 75 early fragments were searched again, about three times as hard and from another seed. In rev-vdW-DF2 that found a state over 0.1 eV lower (3% of a mean formation energy) in 6 of them, by at most 0.8 eV. The larger ones among them had had about 50 to 65 starts on PET-MAD, where later ones have 112."], "adsorption_energy_eV": {"reaction": "Rh(C2H4)2Cp(g) → Rh(C2H4)2(Cp)*", "rev-vdW-DF2": -0.96, "r²SCAN+rVV10": -1.12, "optB88-vdW": -1.07, "RPBE": 0.36, "range": "1.48 eV, 169% of their mean size (0.16 eV without RPBE)", "signs": "differ, but only by RPBE's"}, "formation_energy_eV": {"reaction": "Rh(solid) + 9 CH4(g) → Rh(C2H4)2(Cp)* + 11.5 H2(g)", "rev-vdW-DF2": 9.43, "r²SCAN+rVV10": 10.39, "optB88-vdW": 9.29, "RPBE": 11.72, "range": "2.43 eV, 24% of their mean size (1.10 eV without RPBE)", "signs": "agree"}, "desorption": {"about": "Whole, by detailed balance with an ideal gas, assuming that every collision sticks with no barrier, on 15 sites a nm². It may react sooner. The adsorbate's atoms vibrate harmonically on a rigid slab, with imaginary modes and those under 50 cm⁻¹ raised to that, which understates the entropy of what is loosely bound.", "°C": [200, 300, 400], "rev-vdW-DF2_zero_point_change_on_adsorbing_eV": 0.04, "free_energy_of_adsorption_at_10_Pa_eV": {"rev-vdW-DF2": [0.46, 0.74, 1.02], "r²SCAN+rVV10": [0.3, 0.58, 0.86], "optB88-vdW": [0.35, 0.63, 0.91]}, "log10_rate_constant_per_s": {"rev-vdW-DF2": [8.6, 10.2, 11.3], "r²SCAN+rVV10": [6.9, 8.8, 10.1], "optB88-vdW": [7.4, 9.2, 10.4], "range": [1.7, 1.4, 1.2]}, "unbound_at_this_structure_or_too_weakly_bound_for_a_rate_in": ["RPBE"]}, "in_rev-vdW-DF2": {"bonded": "Rh to 1 Si", "bonds_to_the_slab_Å": {"Rh1–Si(s)": [3.0]}, "own_bonds_Å": {"Rh1–C2": 2.14, "Rh1–C5": 2.15, "C2–C5": 1.41, "Rh1–C8": 2.18, "Rh1–C11": 2.16, "C8–C11": 1.4, "Rh1–C14": 2.27, "Rh1–C16": 2.27, "C14–C16": 1.43, "Rh1–C18": 2.29, "C16–C18": 1.44, "Rh1–C20": 2.28, "C18–C20": 1.42, "Rh1–C22": 2.21, "C14–C22": 1.43, "C20–C22": 1.44}, "bader_charge_e": 0.24, "bader_charges_e": {"Rh1": 0.46, "C2": -0.09, "C5": -0.1, "C8": -0.11, "C11": -0.09, "C14": -0.09, "C16": -0.1, "C18": -0.07, "C20": -0.07, "C22": -0.1}, "work_function_eV": {"clean": 4.84, "with_it": 3.66}, "largest_move_of_a_slab_atom_Å": 0.23, "wavenumbers_cm-1": "35 42 47 55 59 103 104 161 169 178 215 240 298 315 334 375 401 469 493 568 577 703 725 794 805 809 813 817 819 847 894 902 907 911 936 954 968 972 987 997 1035 1043 1108 1183 1184 1212 1223 1239 1336 1341 1396 1403 1415 1424 1479 1489 2899 3006 3023 3030 3068 3085 3091 3108 3110 3111 3131 3141 3156", "poses_and_their_eV_above_it_on_the_structures_mesh": [["Rh to 1 Si", 0.0], ["Rh to 1 Si", 0.02], ["Rh to 1 Si", 0.1], ["Rh to 1 Si", 0.25]], "structure_Å": "Rh1 0.00 0.00 3.23; C2 -1.62 -0.95 4.25; H3 -1.22 -1.56 5.06; H4 -2.39 -0.23 4.56; C5 -1.60 -1.41 2.92; H6 -2.32 -1.04 2.20; H7 -1.16 -2.38 2.67; C8 -1.40 1.56 2.61; H9 -2.40 1.13 2.49; H10 -1.05 2.14 1.74; C11 -0.88 1.86 3.88; H12 -1.46 1.71 4.79; H13 -0.10 2.62 3.96; C14 1.96 -0.85 2.46; H15 2.10 -1.33 1.49; C16 2.17 0.52 2.78; H17 2.47 1.29 2.07; C18 1.96 0.68 4.19; H19 2.06 1.61 4.74; C20 1.60 -0.57 4.74; H21 1.36 -0.77 5.78; C22 1.55 -1.52 3.66; H23 1.31 -2.58 3.75; Si(s) -0.15 -0.04 0.23"}, "run_times": ["a search for a fragment's poses with the learned potential PET-MAD (119 atoms): 1,437 s on 16 vCPUs (AMD EPYC).", "relaxations with a learned potential, and not DFT (119 atoms): 35 s on one shared H100.", "rev-vdW-DF2 relaxation of a slab, 5 runs (96 to 119 atoms): 34 to 1,313 s each on 16 vCPUs (AMD EPYC).", "rev-vdW-DF2 single point on a slab, with a search for lower electronic states, 3 runs (96 to 119 atoms): 38 to 483 s each on 16 vCPUs (AMD EPYC).", "r²SCAN+rVV10 single point on a slab, with a search for lower electronic states, 2 runs (96 to 119 atoms): 191 to 216 s each on 16 vCPUs (AMD EPYC).", "optB88-vdW single point on a slab, with a search for lower electronic states, 2 runs (96 to 119 atoms): 39 to 46 s each on 16 vCPUs (AMD EPYC).", "RPBE single point on a slab, with a search for lower electronic states, 2 runs (96 to 119 atoms): 33 to 37 s each on 16 vCPUs (AMD EPYC).", "rev-vdW-DF2 force constants of an adsorbate by finite differences in the DFT code, 4 runs (119 atoms): 625 to 1,373 s each on 16 vCPUs (AMD EPYC)."]}